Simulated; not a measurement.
{"formula": "Ti3Fe5P4", "space_group": "Pm", "property": "orbital make-up of the electronic states", "method": {"name": "r²SCAN, with Löwdin's projections of the states", "program": "our DFT code", "known_error": "In our tests on 61 crystals, our DFT code and VASP agreed within 0.05 eV on a centre and 1 point on a share nine times in ten, but another choice of orbitals often changes a share by 10 to 60% of itself, and typically moves a centre by 0.1 eV, or by 0.3 for an early metal's d and 0.7 for a metal's p."}, "notes": ["Our DFT code projects the states on free atoms' orbitals, made orthogonal by Löwdin's method, and our own script averages over energy, so counts and shares are approximate.", "A shell's centre is the mean energy of the middle 80% of its filled states, over all its element's atoms, and its marks are the means around their 10% and 90% points. Its count includes its share of the bonds, so a formally empty shell has one too.", "Energies are from the Fermi level, and states are counted down to −12 eV, or −17 for Ti 3d and P 3p. A shell may have gaps between its marks, so its centre is a mean and needn't be a level. Weight in a distant band can pull a mark far out, and the centre too.", "Densities of states are of both spins, and are converged to about 5%, except beside narrow peaks and in dips. Those at the Fermi level are averaged over about 0.1 eV, so beside a steep edge they take in its tail.", "The rest of the states lies in shells that aren't named, such as most elements' outer s, or in no orbital, as between the atoms. Most metals' empty p shells aren't projected on, so their neighbours' counts and shares take in part of that weight.", "The remaining notes are on the crystal's structure and ground state.", "r²SCAN puts the magnetic metals Cr, Fe and Co too low in energy beside many of their compounds, so one that has been made can seem unstable, most of all where that element is among its competing phases.", "In square sheets of Fe in tetrahedra, r²SCAN gives moments that are too large, and often a gap. Real crystals with such sheets are mostly metals, with smaller moments or, as in FeSe and LiFeAs, no magnetic order.", "r²SCAN can give a metal moments that are too large, or that the real one lacks, and can choose the wrong order."], "values": {"filled_shells": {"Ti 3d": {"electrons_per_atom": 3.1, "centre_eV": -2.54, "lower_mark_eV": -6.8, "upper_mark_eV": -0.5}, "Fe 3d": {"electrons_per_atom": 6.9, "centre_eV": -2.58, "lower_mark_eV": -5.2, "upper_mark_eV": -0.7}, "P 3p": {"electrons_per_atom": 3.8, "centre_eV": -5.31, "lower_mark_eV": -7.2, "upper_mark_eV": -2.6}}, "states_at_the_fermi_level_per_eV_per_atom": 0.42, "mean_states_per_eV_per_atom_in_ranges_from_the_fermi_level": {"−1.5 to 0 eV": 0.76, "−0.3 to 0 eV": 0.44, "0 to 0.3 eV": 0.49, "0 to 1.5 eV": 0.81}, "shares_at_the_fermi_level_percent": {"Fe 3d": 63, "Ti 3d": 26, "P 3p": 5, "the rest": 6}, "states_at_the_fermi_level_per_eV_per_atom_of_its_element": {"Ti 3d": 0.45, "Fe 3d": 0.64, "P 3p": 0.059}}, "structure": {"cell": {"a": 6, "b": 3.522, "c": 6.914, "beta": 91.83}, "sites": [["Ti", "1a", 0, 0, 0], ["Ti", "1a", 0.4959, 0, 0.8483], ["Ti", "1b", 0.5548, 0.5, 0.4867], ["Fe", "1a", 0.3829, 0, 0.2266], ["Fe", "1a", 0.8883, 0, 0.6058], ["Fe", "1b", 0.0582, 0.5, 0.3303], ["Fe", "1b", 0.1662, 0.5, 0.7283], ["Fe", "1b", 0.673, 0.5, 0.1131], ["P", "1a", 0.2595, 0, 0.5266], ["P", "1a", 0.7559, 0, 0.2911], ["P", "1b", 0.3026, 0.5, 0.0515], ["P", "1b", 0.788, 0.5, 0.8071]], "relaxed_in": "r²SCAN", "starting_structure": "a calculated one from the Materials Project"}, "ground_state": {"method": "r²SCAN", "program": "our DFT code", "energy_above_hull_meV_per_atom": 27, "magnetic_order": "antiferromagnetic"}, "notes_on_the_results": {"notes": ["Within 1.5 eV of the Fermi level the density of states, per eV and atom and averaged over about 0.1 eV, is highest (1.13) at the upper end of that range. Within 1.5 eV of the Fermi level it is lowest (0.42) at −0.05 eV.", "The remaining notes are on the crystal's structure and ground state.", "Against the structure on which the magnetic orders were first compared, the lowest one's relaxation shifts atoms by up to 0.04 Å."]}, "run_times": {"this_property": ["Our DFT code, r²SCAN single point with density of states (24 atoms, 180 k-points, 1,045-point k-mesh for the density of states, spin-polarised): 11 min on 16 vCPUs (Intel Xeon)."]}}